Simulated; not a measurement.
{"material": "amorphous C₉₄Si₆ at 2.168 g/cm³", "family": "covalent amorphous films", "design": {"base": "C", "second": "Si", "second_percent": 6, "third": null, "third_percent": 0, "fourth": null, "fourth_percent": 0, "packing": 66}, "nominal_atomic_percent": {"C": 94.0, "Si": 6.0}, "method": "One cell of this glass, which learned potentials quenched from the melt and DFT then relaxed. One cell's values scatter about the glass's. Springs hindered gas molecules from forming while it was hot, and where there is Si they also hinder any O from bonding to C or H. The density is an input. So fast a quench leaves far more dangling bonds than a real film has, and the composition may really crystallise or unmix. VASP then calculated the cells in r²SCAN+rVV10 at one k-point, without spin. A cell counts as relaxed if no force is over 0.15 eV/Å. A learned potential proposes how the ions follow a strain or a field, and directions in which it slides are pinned. That can leave one cell's modulus a fifth too high. The moduli are Voigt's averages, an upper bound. Neighbours are counted within 0.4 Å of the sum of their covalent radii but not across four-membered rings, and their means are over the atoms other than hydrogen. The mean bond length averages each kind of bond's median, and leaves out bonds to hydrogen. The formation energy is from the elements' crystals and molecules, whose runs had their own cutoff and k-meshes, with no correction. The electrons' responses are plain r²SCAN's. The spectrum is of independent electrons on a finer mesh, with the empty bands raised by HSE06's shift. The index is at 633 nm, from ε∞ in a finite field, with that spectrum's dispersion. A defect's absorption can pull a cell's index below √ε∞.", "check_against_measurements": {"summary": "Against measurements on deposited films, at their measured densities, this method's mean error, and its root-mean-square error in a change, were: Young's modulus 15% high and 31% (9 cases, and 4 with no value); index 31% high and 76% (10 cases, and 7 with no value); dielectric constant κ 4% low and 23% (13 cases, and 1 with no value). Over amorphous materials of all sorts, they were 1% high and 2% for 50 bond lengths, and 1% high and 13% for 53 coordination numbers. The index did no better than predicting no change. No formation energy or thermal conductivity was compared.", "properties": {"Young's modulus": {"bar": "missed, with an error in a change of 31%, against a bar of 22% and 143% for predicting no change", "least_change_taken_as_resolved": "37%"}, "dielectric constant κ": {"bar": "missed, with an error in a change of 23%, against a bar of 15% and 40% for predicting no change", "least_change_taken_as_resolved": "27%"}, "mean bond length": {"bar": "missed, with an error in a change of 2.7% among films, against a bar of 2% and 22% for predicting no change", "least_change_taken_as_resolved": "4%"}, "mean coordination number": {"bar": "missed, with an error in a change of 13% (15% among films), against a bar of 10% and 69% for predicting no change", "least_change_taken_as_resolved": "17%"}}, "failed": {"refractive index": "an error in a change of 76%, against a bar of 3.5% and 18% for predicting no change"}}, "atoms_in_the_cell": {"C": 94, "Si": 6}, "density_g_per_cm3": 2.168, "youngs_modulus_gpa": 242.108, "mean_coordination": 3.16, "mean_bond_length_angstrom": 1.528, "formation_energy_ev_per_atom": 0.601, "pressure_gpa": -8.374, "bulk_modulus_gpa": 147.285, "shear_modulus_gpa": 98.737, "failures": [], "structure_from_the_learned_potential": {"cubic_cell_side_angstrom": 9.979, "positions_angstrom": {"C": [[9.346, 9.247, 3.081], [3.367, 6.217, 8.223], [2.845, 5.262, 7.362], [2.829, 2.386, 4.771], [3.627, 7.817, 2.497], [0.684, 2.728, 6.269], [6.55, 1.259, 8.236], [3.493, 1.432, 3.985], [4.275, 7.259, 0.131], [0.776, 8.833, 3.261], [6.068, 2.578, 6.156], [2.965, 0.068, 3.786], [9.265, 2.368, 8.111], [3.414, 6.172, 9.706], [2.022, 1.242, 9.046], [1.473, 2.104, 5.216], [8.459, 1.57, 5.736], [9.124, 2.602, 1.544], [7.946, 5.723, 8.959], [7.319, 5.875, 7.685], [5.642, 9.117, 9.125], [3.54, 0.373, 7.342], [7.246, 9.396, 4.603], [6.077, 3.793, 8.329], [3.518, 2.976, 8.255], [4.51, 7.821, 1.41], [9.284, 2.29, 6.682], [6.109, 4.192, 3.51], [5.054, 3.671, 5.803], [6.264, 4.989, 7.43], [5.826, 0.085, 8.024], [0.676, 9.408, 9.861], [0.808, 0.902, 4.711], [5.656, 6.104, 5.326], [1.081, 2.288, 9.747], [7.294, 3.728, 2.819], [6.886, 8.288, 5.312], [8.97, 6.51, 9.462], [9.835, 7.738, 1.322], [6.807, 0.749, 0.674], [3.837, 3.673, 4.819], [2.634, 3.843, 7.688], [4.716, 3.445, 8.936], [0.129, 5.86, 4.853], [9.332, 0.746, 4.925], [2.726, 5.406, 0.784], [3.85, 9.132, 3.163], [7.388, 1.295, 9.427], [2.822, 4.865, 4.824], [8.655, 9.728, 4.189], [6.83, 1.416, 1.902], [4.693, 1.954, 3.411], [0.976, 7.715, 2.417], [5.481, 4.96, 6.248], [3.129, 1.524, 8.236], [5.784, 0.973, 3.046], [8.695, 6.159, 4.89], [5.616, 7.574, 5.733], [8.652, 1.759, 9.264], [7.406, 5.003, 0.142], [5.109, 3.605, 0.272], [8.074, 5.571, 1.37], [4.696, 8.042, 9.017], [6.567, 0.714, 4.355], [9.656, 1.642, 0.461], [5.4, 8.943, 1.523], [7.795, 5.739, 3.934], [0.094, 3.556, 1.925], [0.63, 5.127, 3.733], [1.011, 6.148, 5.922], [9.701, 4.552, 2.847], [9.778, 0.122, 0.766], [0.056, 7.235, 8.915], [4.763, 3.441, 3.522], [9.222, 9.145, 1.648], [8.243, 4.906, 2.78], [1.307, 3.281, 7.403], [6.987, 1.633, 5.372], [6.381, 5.49, 4.177], [2.081, 5.04, 3.591], [5.084, 9.672, 2.655], [1.549, 9.854, 4.0], [7.728, 2.566, 2.112], [8.906, 6.584, 0.92], [4.744, 8.201, 6.646], [6.374, 2.52, 7.521], [3.928, 7.604, 7.798], [6.442, 4.078, 9.809], [0.46, 8.029, 9.972], [0.538, 2.896, 8.502], [1.619, 9.885, 9.015], [4.75, 9.73, 7.071], [6.041, 9.533, 0.444], [2.303, 5.504, 5.98]], "Si": [[2.352, 8.91, 7.616], [2.381, 6.444, 2.377], [1.745, 3.615, 1.027], [8.061, 7.135, 6.306], [0.388, 7.506, 7.085], [3.902, 3.781, 1.728]]}}, "structure_relaxed_by_dft": {"cubic_cell_side_angstrom": 9.979, "positions_angstrom": {"C": [[9.341, 9.234, 3.09], [3.338, 6.233, 8.232], [2.797, 5.276, 7.384], [2.822, 2.384, 4.776], [3.681, 7.794, 2.515], [0.666, 2.712, 6.277], [6.554, 1.255, 8.212], [3.489, 1.412, 3.992], [4.311, 7.243, 0.13], [0.779, 8.845, 3.247], [6.093, 2.574, 6.14], [2.976, 0.048, 3.791], [9.25, 2.379, 8.122], [3.423, 6.184, 9.704], [1.992, 1.256, 9.034], [1.461, 2.107, 5.215], [8.474, 1.551, 5.74], [9.109, 2.604, 1.546], [7.98, 5.705, 8.936], [7.352, 5.871, 7.674], [5.654, 9.112, 9.093], [3.542, 0.385, 7.337], [7.234, 9.388, 4.594], [6.078, 3.809, 8.323], [3.514, 2.987, 8.23], [4.57, 7.783, 1.422], [9.284, 2.289, 6.67], [6.105, 4.173, 3.533], [5.05, 3.66, 5.821], [6.274, 4.998, 7.42], [5.831, 0.071, 7.994], [0.653, 9.407, 9.861], [0.809, 0.901, 4.699], [5.623, 6.102, 5.306], [1.068, 2.285, 9.757], [7.281, 3.729, 2.839], [6.888, 8.299, 5.363], [9.023, 6.479, 9.449], [9.839, 7.712, 1.329], [6.805, 0.75, 0.662], [3.834, 3.659, 4.826], [2.599, 3.863, 7.704], [4.704, 3.438, 8.929], [0.127, 5.861, 4.856], [9.361, 0.716, 4.934], [2.765, 5.413, 0.808], [3.88, 9.111, 3.166], [7.365, 1.3, 9.422], [2.822, 4.853, 4.856], [8.662, 9.703, 4.199], [6.834, 1.424, 1.912], [4.684, 1.951, 3.416], [0.974, 7.712, 2.413], [5.486, 4.949, 6.25], [3.114, 1.542, 8.212], [5.776, 0.984, 3.026], [8.698, 6.156, 4.888], [5.605, 7.574, 5.739], [8.639, 1.787, 9.267], [7.413, 5.003, 0.134], [5.1, 3.606, 0.273], [8.074, 5.566, 1.357], [4.713, 8.032, 9.004], [6.556, 0.699, 4.358], [9.637, 1.646, 0.464], [5.426, 8.929, 1.519], [7.791, 5.749, 3.932], [0.086, 3.547, 1.939], [0.63, 5.114, 3.738], [1.011, 6.187, 5.908], [9.698, 4.552, 2.852], [9.75, 0.12, 0.766], [0.107, 7.215, 8.914], [4.754, 3.439, 3.533], [9.226, 9.116, 1.648], [8.23, 4.919, 2.771], [1.273, 3.297, 7.422], [6.997, 1.633, 5.373], [6.375, 5.499, 4.194], [2.099, 5.054, 3.592], [5.093, 9.666, 2.648], [1.562, 9.847, 3.992], [7.716, 2.563, 2.114], [8.932, 6.561, 0.914], [4.727, 8.207, 6.635], [6.41, 2.519, 7.506], [3.885, 7.627, 7.805], [6.417, 4.102, 9.8], [0.479, 8.023, 0.01], [0.508, 2.92, 8.524], [1.595, 9.901, 9.0], [4.752, 9.733, 7.048], [6.039, 9.543, 0.427], [2.293, 5.495, 5.99]], "Si": [[2.34, 8.93, 7.611], [2.401, 6.48, 2.375], [1.739, 3.597, 1.055], [8.096, 7.139, 6.328], [0.402, 7.528, 7.077], [3.882, 3.897, 1.728]]}}, "run_times": ["melt and quenches on learned NEPs in LAMMPS, and an anneal on PET-MAD-S 1.6, 6 runs (100 atoms): 5,684 to 6,280 s each on 4 vCPUs (AMD EPYC).", "r²SCAN+rVV10 relaxation in VASP, 4 runs (100 atoms): 338 to 998 s each on 16 vCPUs (AMD EPYC, Intel Xeon).", "a step, with no result, 3 runs: 48 to 4,454 s each on 16 vCPUs (AMD EPYC, Intel Xeon).", "r²SCAN+rVV10 elastic constants in VASP, 4 runs (100 atoms): 522 to 857 s each on 16 vCPUs (AMD EPYC, Intel Xeon).", "HSE06 levels in VASP, 3 runs (100 atoms): 94 to 137 s each on 16 vCPUs (AMD EPYC).", "r²SCAN optical spectrum in VASP, 3 runs (100 atoms): 317 to 353 s each on 16 vCPUs (AMD EPYC)."]}